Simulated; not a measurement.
{"formula": "C6H9AsO6", "space_group": "R3c", "property": "Bader charges", "method": {"name": "r²SCAN+rVV10, with Bader's analysis of the density", "program": "our DFT code", "known_error": "In our tests on over 100 crystals, our DFT code's and VASP's mean charges of an element differed by 0.01 e in the median, and by about 0.3 e at most, in perchlorates, where our DFT code's match a calculation with all the electrons."}, "notes": ["Sites are numbered by element in the order of the structure's list, and are given only where an element's atoms differ by 0.05 e or more.", "A Bader charge is not an oxidation state: in a salt it's usually smaller, and in an alloy it also counts how the atoms share the space.", "Our own script averages the atoms' charges, and gives any maximum of the density on a bond between two like atoms of a non-metal or metalloid to those atoms.", "The remaining notes are on the crystal's structure and ground state.", "In a crystal of molecules, the gap in r²SCAN+rVV10 was typically 35 to 45% narrower than by G₀W₀ in our tests."], "values": {"mean_charges_e": {"C": 0.77, "H": 0.1, "As": 1.81, "O": -1.21}, "charges_of_unlike_sites_e": {"C1": -0.06, "C2": 1.6, "O1": -1.19, "O2": -1.24}, "mean_basin_volumes_Å3": {"C": 8.3, "H": 6.0, "As": 17.7, "O": 16.3}}, "structure": {"cell": {"a": 12.818, "c": 9.26}, "sites": [["C", "18b", -0.0016, 0.4506, 0], ["C", "18b", 0.1047, 0.2263, 0.4089], ["H", "18b", 0.0082, 0.4687, 0.884], ["H", "18b", -0.006, 0.3639, 0.0153], ["H", "18b", 0.1975, 0.415, 0.3745], ["As", "6a", 0, 0, 0.4827], ["O", "18b", 0.0104, 0.1226, 0.3658], ["O", "18b", 0.0549, 0.2254, 0.0042]], "relaxed_in": "r²SCAN+rVV10", "starting_structure": "a measured one from the Crystallography Open Database"}, "ground_state": {"method": "r²SCAN+rVV10", "program": "our DFT code", "energy_above_hull_meV_per_atom": 145, "magnetic_order": "none"}, "notes_on_the_results": {"notes": ["The remaining notes are on the crystal's structure and ground state.", "Its volume ends 9% smaller than in the measured structure from which it began. The calculation leaves out thermal and zero-point expansion."]}, "run_times": {"this_property": ["Our DFT code, r²SCAN+rVV10 single point with Bader charges (44 atoms, 100 k-points): 23 s on 16 vCPUs (AMD EPYC)."]}}